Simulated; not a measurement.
{"formula": "Ti2Pt3Al", "space_group": "Cmmm", "property": "a calculation that gave no result", "of": {"calculation": "the spins' linear response", "settings": {"transition": "Curie", "functional": "r2SCAN"}}, "method": {"name": "the spins' linear response, for the crystal as relaxed in r²SCAN", "program": "dft"}, "notes": ["The remaining notes are on the crystal's structure and ground state.", "r²SCAN can give a metal moments that are too large, or that the real one lacks, and can choose the wrong order."], "caution": "The crystal's structure or ground state is in some doubt; see the notes after the results.", "structure": {"cell": {"a": 4.032, "b": 12.127, "c": 7.415}, "sites": [["Ti", "2a", 0, 0, 0], ["Ti", "2d", 0, 0, 0.5], ["Ti", "4i", 0, 0.334, 0], ["Pt", "4l", 0, 0.5, 0.2584], ["Pt", "8n", 0, 0.166, 0.2643], ["Al", "4j", 0, 0.332, 0.5]], "relaxed_in": "r²SCAN", "starting_structure": "a calculated one from the Alexandria database"}, "ground_state": {"method": "r²SCAN", "program": "dft", "energy_above_hull_meV_per_atom": 41, "magnetic_order": "ferromagnetic", "kind_of_order_is_decided_in_this_method": false}, "notes_on_the_results": {"notes": ["The calculation in r²SCAN gave no ordering temperature. In this calculation the order doesn't hold, since some of its spins turn over or die, so there are no values.", "The remaining notes are on the crystal's structure and ground state.", "The magnetic order is undecided, since the lowest states are too close to rank with confidence."]}, "run_times": {"this_calculation": ["r²SCAN single point (12 atoms, 96 k-points, spin-polarised, light settings): 24 s on 4 vCPUs (Intel Xeon)."]}}